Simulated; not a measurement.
{"formula": "AcZnPa2N5", "space_group": "I4/mcm", "property": "effective masses", "method": {"name": "r²SCAN without spin–orbit coupling or phonons, as the bare bands' conductivity masses, averaged over each edge's carriers at 300 K", "program": "The DFT code and BoltzTraP2 26.3.1", "known_error": "We have no test on f bands, whose masses depend strongly on the functional."}, "notes": ["A carrier's mass is the harmonic mean over directions.", "The distance to the next band is the least at one k-point, among the states within 0.1 eV of the edge.", "In reality an actinide's 5f bands are much changed by spin–orbit coupling and by correlation, which are left out, so the figures for any edge that is made of them are only a rough guide.", "Coordinates of k are in the reciprocal axes of the conventional cell.", "The remaining notes are on the crystal's structure and ground state.", "Few compounds of Pa have been made, so a missing competing phase is likelier than usual."], "values": {"electron_mass_mₑ": 0.94, "electron_masses_by_direction_mₑ": {"in the ab plane": 0.68, "along c": 3.9}, "electron_density_of_states_mass_mₑ": 1.1, "effective_density_of_conduction_states_at_300_K_per_cm3": 3.1e+19, "conduction_bottom_at": "zone-boundary point k = (0, 0, 1)", "distance_to_the_next_conduction_band_eV": 0.7, "hole_mass_mₑ": 0.73, "hole_masses_by_direction_mₑ": {"in the ab plane": 0.72, "along c": 0.74}, "hole_density_of_states_mass_mₑ": 1.2, "effective_density_of_valence_states_at_300_K_per_cm3": 3.2e+19, "valence_top_at": "Γ", "distance_to_the_next_valence_band_eV": 0.0}, "structure": {"cell": {"a": 6.65, "c": 11.49}, "sites": [["Zn", "4b", 0, 0.5, 0.25], ["Ac", "4a", 0, 0, 0.25], ["Pa", "8h", 0.1772, 0.6772, 0], ["N", "4c", 0, 0, 0], ["N", "16l", 0.154, 0.654, 0.3715]], "relaxed_in": "r²SCAN", "starting_structure": "a calculated one from the Alexandria database"}, "ground_state": {"method": "r²SCAN", "program": "dft", "energy_above_hull_meV_per_atom": 0, "magnetic_order": "none"}, "notes_on_the_results": {"notes": ["Two bands meet at the valence top, to within 5 meV.", "The remaining notes are on the crystal's structure and ground state.", "At its size, the gap in r²SCAN is typically 20 to 40% too narrow, by our tests, and can be under half the real one."]}, "run_times": {"this_property": ["r²SCAN single point with band energies (18 atoms, 5×5×5 k-mesh, bands at 27 k-points): 59 s on 4 vCPUs (Intel Xeon).", "r²SCAN single point with band energies, 5 runs (18 atoms, 5×5×5 k-mesh): from 12 s (bands at 198 k-points) to 63 s (bands at 320 k-points) on 16 vCPUs, summing to 3.1 min.", "BoltzTraP2, band interpolation and Boltzmann transport (18 atoms, 4 bands, 393 irreducible k-points): 8 s on 4 vCPUs (Intel Xeon).", "Together these used 54 vCPU-minutes."]}}